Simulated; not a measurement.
{"formula": "Ag4Zn", "space_group": "R-3m", "property": "relaxed structure and formation energy", "method": {"name": "r²SCAN", "program": "dft", "known_error": "On alloys and other crystals with few anions or none in our tests, it missed measured formation enthalpies by 0.05 eV per atom and volumes by 1.5% on average. Its competing phases and elements may have used any of our builds. Put on one zero, their energies agreed within 0.13 meV per atom in nine of ten, but about one magnetic run in fifty ended in another state."}, "notes": ["A learned potential took the relaxation's first steps, and DFT finished it. No distortion of lower symmetry was looked for, except any that an order of spins or orbitals brings, so the crystal may be unstable against one.", "The hull is built from a list of measured and predicted phases of these elements, in the same method. Most of those were relaxed by a learned potential and then loosely by DFT, which in a few left the potential's cell as it was.", "In our tests the cohesive energies of 22 transition metals missed by 0.4 eV per atom on average, and a compound carries its elements' errors in proportion.", "The states at the Fermi level are averaged over about 0.1 eV.", "A label such as Ag1 counts that element's sites, in the structure's order.", "The formation energy is relative to fcc Ag and hcp Zn."], "values": {"formation_energy_eV_per_atom": -0.003, "energy_above_hull_meV_per_atom": 19, "cohesive_energy_eV_per_atom": 2.59, "band_gap_eV": 0.0, "states_at_fermi_level_per_eV_per_atom": 0.24, "unenhanced_sommerfeld_coefficient_mJ_per_K2_per_mol_of_atoms": 0.57, "density_g_per_cm3": 9.89, "volume_Å3_per_atom": 16.69, "magnetic_order": "none", "dimensions_of_bonding": 3, "is_polar": false, "nearest_neighbours_Å": {"Ag–Zn": 2.75, "Ag–Ag": 2.89}, "neighbours": {"Ag1": "12 Ag (6 at 2.89 and 6 at 2.91 Å) [cuboctahedron]", "Ag2": "3 Zn at 2.75 Å and 9 Ag (6 at 2.89 and 3 at 2.91 Å) [cuboctahedron]", "Zn": "6 Ag at 2.75 Å and 6 Zn at 2.89 Å [cuboctahedron]"}, "lowest_mixture_of_other_formulas": [{"formula": "Ag2Zn", "space_group": "P-62m", "share_of_atoms": 0.6, "formation_energy_eV_per_atom": -0.038, "structure_is_from": "Alexandria"}, {"formula": "Ag", "share_of_atoms": 0.4}], "energy_above_that_mixture_meV_per_atom": 19}, "structure": {"cell": {"a": 2.89, "c": 34.607}, "sites": [["Ag", "6c", 0, 0, 0.2011], ["Ag", "6c", 0, 0, 0.3965], ["Zn", "3a", 0, 0, 0]], "relaxed_in": "r²SCAN", "before_relaxation": {"source": "a calculated one from the Alexandria database", "space_group": "R-3m", "cell": {"a": 2.951, "c": 34.569}, "sites": [["Ag", "6c", 0, 0, 0.2011], ["Ag", "6c", 0, 0, 0.3964], ["Zn", "3a", 0, 0, 0]]}}, "notes_on_the_results": {"notes": ["Another structure of this formula, one from Alexandria in space group Immm, lies 2 meV per atom below the crystal, which counts as a tie, and has nearly the same volume.", "No lower state came from starting with parallel spins."]}, "run_times": {"relaxation_and_ground_state": ["The learned potential PET-MAD, first guess at the structure, which DFT may not use (5 atoms): 13 s on 4 vCPUs (Intel Xeon).", "r²SCAN single point, 5 runs (5 atoms): from 9 s (128 k-points, spin-polarised) to 16 s (1,323 k-points) on 4 vCPUs (Intel Xeon), summing to 60 s.", "r²SCAN relaxation (5 atoms, 578 k-points, 6 steps): 23 s on 4 vCPUs (Intel Xeon).", "r²SCAN relaxation (5 atoms, 1,323 k-points, 4 steps): 8 s on 16 vCPUs (Intel Xeon).", "r²SCAN single point with band energies (5 atoms, 675 k-points, bands at 280 k-points): 20 s on 4 vCPUs (Intel Xeon).", "Together these used 9.9 vCPU-minutes."]}}